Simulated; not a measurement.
{"formula": "K3MnIn3Br8", "space_group": "R-3m", "property": "refractive index and optical absorption", "method": {"name": "r²SCAN+U+rVV10 by independent particles, moved to HSE06's gap, without excitons, local fields, phonons or spin–orbit coupling", "program": "dft", "known_error": "We have no test on magnets, and in our tests on 54 other crystals with direct gaps over 1.2 eV, it missed the refractive index measured below the gap by 3% on average."}, "notes": ["In a magnet one shift for all transitions is crude, and those within an ion's own shell, which colour many such crystals, are missing.", "Spin–orbit coupling, which is left out, may change the gap and this spectrum.", "The onsets share the error of HSE06's gap. We have no test on such magnets, and in our tests on 44 magnetic insulators of 3d metals HSE06 missed the measured gap by 0.7 eV on average.", "Coordinates of k are in the reciprocal axes of the conventional cell.", "The remaining notes are on the crystal's structure and ground state.", "In our tests on five chlorides and bromides, the gap in r²SCAN with a U was up to 1.5 eV too narrow.", "r²SCAN+U+rVV10 can choose the wrong magnetic order, or give one to a crystal that really has none."], "caution": "The crystal's structure or ground state is in some doubt; see the notes after the results.", "structure": {"cell": {"a": 9.202, "c": 22.321}, "sites": [["K", "9d", 0.5, 0, 0.5], ["Mn", "3a", 0, 0, 0], ["In", "9e", 0.5, 0, 0], ["Br", "6c", 0, 0, 0.2478], ["Br", "18h", 0.1401, 0.8599, 0.0709]], "relaxed_in": "r²SCAN+U+rVV10 (U = 1.7 eV on Mn)", "starting_structure": "a calculated one from the Alexandria database"}, "values": {"refractive_index_at_long_wavelengths": 1.89, "electronic_permittivity": 3.57, "refractive_index_at_589_nm": 1.96, "refractive_index_at_589_nm_by_polarisation": {"across c": 1.98, "along c": 1.93}, "birefringence_at_long_wavelengths": 0.046, "birefringence_at_589_nm": 0.053, "abbe_number": 16, "onset_of_direct_absorption_at_1_per_μm_eV": 3.84, "onset_above_band_gap_eV": 0.39, "onset_of_direct_absorption_at_10_per_μm_eV": 4.2, "direct_absorption_at_589_nm_per_μm": 0, "efficiency_of_an_ideal_solar_cell_0.5_μm_thick_by_direct_absorption_percent": 0.2}, "ground_state": {"method": "r²SCAN+U+rVV10", "program": "dft", "energy_above_hull_meV_per_atom": 61, "magnetic_order": "ferromagnetic", "kind_of_order_is_decided_in_this_method": false}, "notes_on_the_results": {"notes": ["Every transition is moved up by 0.55 eV, which makes the least direct gap 3.71 eV, as in HSE06. The band gap in HSE06 is 3.45 eV, and without a phonon or the flip of a spin nothing is absorbed between the two.", "The transition across r²SCAN+U+rVV10's least direct gap, at the zone-boundary point k = (0, 0, 1.5), is weak: its Kane energy 2|p|²/m is 0.75 eV, as a mean over polarisations (0.05 across c and 2.2 along c). That is summed over the 3 transitions within about 0.03 eV of the lowest. The first transition at that point whose mean Kane energy is 1 eV or more lies 0.61 eV higher.", "Some polarisation reaches 1 per μm at 3.75 eV, and at 4.04 eV all of them do, a spread of 0.29 eV. By axis, it is first reached at 4.04 eV across c and 3.75 eV along c.", "Up to 11 eV, the mean ε₂, smoothed by 0.1 eV, has peaks of 3.2 at 4.5 eV, 6.1 at 5.8 eV and 4.1 at 7.5 eV.", "The remaining notes are on the crystal's structure and ground state.", "The magnetic order is undecided, since the lowest states are too close to rank with confidence. The spins lie 9.1 Å or more apart and hardly couple, so they would be paramagnetic at all but the lowest temperatures."]}, "run_times": {"this_property": ["HSE06 single point with band energies (15 atoms, 16 k-points, bands at 2 k-points, spin-polarised): 44 s on 16 vCPUs (Intel Xeon).", "r²SCAN+U+rVV10 single point with independent-particle optics (15 atoms, 4×4×4 k-mesh, 169 bands, k·p interpolation between the k-points, spin-polarised): 67 s on 16 vCPUs (Intel Xeon).", "r²SCAN+U+rVV10 single point with independent-particle optics (15 atoms, 4×4×4 k-mesh, 1 k-point for the optics, 42 empty bands, spin-polarised): 30 s on 16 vCPUs (AMD EPYC).", "Together these used 38 vCPU-minutes."]}}